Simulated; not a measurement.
{"step": "SiO* → O* + Si*", "face": "Ru(0001)", "about": "Part of a network of reactions for the thermal atomic layer deposition of Ru on itself. The slab was cut from the crystal at rev-vdW-DF2's lattice (a = 2.711, c = 4.276 Å), and is 6.4 Å thick, with its lowest 50% of atoms held. In rev-vdW-DF2's tests of this slab with Cl, CO and an adatom, a finer k-mesh than the energies' moved an energy of adsorption by up to 0.01 eV (0.5%), a wider cell (where the site was the same) by 0.01 eV (0.6%), and more held layers by 0.07 eV (3.3%), where the percentages are of those energies' mean size.", "method": "Plane-wave PAW DFT in our DFT code. rev-vdW-DF2 made the structures and vibrations, from starts that learned potentials proposed, and r²SCAN+rVV10, optB88-vdW and RPBE are single points on those structures. optB88-vdW is close kin to rev-vdW-DF2, so their agreement shows little, and RPBE has no dispersion, so it binds large fragments too weakly. A star marks what is adsorbed. Each fragment is alone in its cell on a clean face, where a film that grows is crowded and rough. Energies are electronic, with no zero-point energy unless they say so. The slab is Ru64, with its lowest 32 atoms held, in a cell of 1.02 nm² by 22.5 Å, with a dipole correction. Its k-mesh is 2×2 shifted for structures and 3×3 shifted for energies, which are extrapolated from a Gaussian smearing of 0.2 eV. Each energy had a search for lower electronic states. rev-vdW-DF2's also tested for a magnet, and the other methods have spin only where it found one. Wavenumbers are with the slab held still, so by the reduced mass the stretch of a bond to one of its atoms is too low, by up to about half where that atom is much the lighter. Reactants and products are each at their lowest found, and apart, from runs that aren't among those timed here. Free molecules and solids were relaxed in rev-vdW-DF2 too, in cells and meshes of their own, and each method has one cutoff for them and the slab. Atoms count as bonded within 1.22 times the sum of their covalent radii plus 0.1 Å, and hollows of different stacking aren't told apart.", "search": "The learned potential PET-MAD began 18 scans and 40 guesses with the bonds half made, and refined the lowest, which it also tried at 24 other places. Another learned potential climbed from 32 copies of the lowest tops. DFT tried 2 of the lowest paths, and a lower one may exist. Moves between sites and conformers are taken to be faster than the step. One calculator jumped between all these structures, which is the likely cause of any warning on its trajectory's energy.", "known_errors": ["Against 15 barriers of small molecules on Ru, Rh, Ir and NiAl, derived from measurements (three are those of functionals that match molecular beams, one of them RPBE), the mean absolute error was 0.41 eV (46% of the mean size) in rev-vdW-DF2, 0.50 (55%) in r²SCAN+rVV10, 0.35 (39%) in optB88-vdW and 0.16 (18%) in RPBE. On average rev-vdW-DF2 put the 7 from the gas 0.56 eV (77%) too low, the 5 splittings on the surface 0.29 eV (31%) too low and the 3 recombinations 0.28 eV (22%) too high. In rev-vdW-DF2, 29 differences between them of over 0.2 eV (0.87 on average) were 58% off, and 86% had the right sign. So rev-vdW-DF2 missed our pass mark (0.2 eV and 25%, with differences under 50% off and 85% right in sign). RPBE met it. Trends between faces are barely tested. No measured case had a halogen, a precursor or a large ligand, or was on Mo or a silicide.", "No measured case had B, Si, P, a bare cluster or a C–C scission, and the error in an energy of formation grows with each atom.", "A random 162 steps were searched again on PET-MAD alone, about three times as hard and from another seed. In rev-vdW-DF2 its top was over 0.1 eV lower (about 14% of a typical barrier) in 24, and that much higher in 11. Only 10 of the lower ones were converged saddles that lead to the products, and those were at most 0.5 eV lower.", "As a test of the program alone, VASP made r²SCAN+rVV10 single points on the same structures for 1099 steps of smaller fragments without spin. Its barriers differed from our DFT code's by a mean 0.004 eV (0.6% of their mean size), and by at most 0.03."], "outcome": "The top is a saddle that was converged on DFT's forces, with a negative curvature along its mode. DFT relaxations from its two sides gave the structures before and after it. Those could stop at 0.05 eV/Å, so either may be a shelf and no true minimum.", "top_above_the_reactants_eV": {"rev-vdW-DF2": 0.57, "r²SCAN+rVV10": 0.72, "optB88-vdW": 0.59, "RPBE": 0.7, "range": "0.15 eV, 23% of their mean size (0.15 eV without RPBE)"}, "top_above_the_free_molecule_eV": {"rev-vdW-DF2": -2.21, "r²SCAN+rVV10": -2.57, "optB88-vdW": -2.09, "RPBE": -1.44, "range": "1.13 eV, 54% of their mean size (0.48 eV without RPBE)", "signs": "agree"}, "reaction_energy_eV": {"rev-vdW-DF2": -0.41, "r²SCAN+rVV10": -0.49, "optB88-vdW": -0.37, "RPBE": -0.24, "range": "0.25 eV, 66% of their mean size (0.12 eV without RPBE)", "signs": "agree"}, "rates": {"about": "By transition-state theory, at kT/h over the highest in free energy of the top and the two sides, with no tunnelling, diffusion or count of equivalent paths. Where two fragments meet, a constant is per site, and is to be multiplied by both coverages. The adsorbate's atoms vibrate harmonically on a rigid slab, with imaginary modes and those under 50 cm⁻¹ raised to that, which understates the entropy of what is loosely bound.", "°C": [200, 300, 400], "forward": {"rev-vdW-DF2_zero_point_change_to_the_top_eV": -0.03, "rev-vdW-DF2_prefactor_over_the_top_at_300_°C_per_s": "4.3e+12", "log10_rate_constant_per_s": {"rev-vdW-DF2": [6.9, 7.9, 8.6], "r²SCAN+rVV10": [5.3, 6.6, 7.6], "optB88-vdW": [6.6, 7.7, 8.5], "RPBE": [5.5, 6.8, 7.7], "range": [1.6, 1.3, 1.0], "range_without_RPBE": [1.6, 1.3, 1.0]}}, "backward": {"rev-vdW-DF2_zero_point_change_to_the_top_eV": -0.04, "rev-vdW-DF2_prefactor_over_the_top_at_300_°C_per_s": "1.2e+13", "log10_rate_constant_per_s": {"rev-vdW-DF2": [3.0, 4.8, 6.1], "r²SCAN+rVV10": [0.6, 2.8, 4.4], "optB88-vdW": [3.2, 5.0, 6.2], "RPBE": [3.4, 5.1, 6.3], "range": [2.8, 2.3, 1.9], "range_without_RPBE": [2.6, 2.2, 1.8]}}, "from_the_gas": {"about": "Of an ideal gas that is trapped at every collision, and then either leaves or takes this step, on 15 sites a nm².", "collisions_per_site_and_s_at_10_Pa": [12000.0, 11000.0, 10000.0], "log10_chance_per_collision": {"rev-vdW-DF2": [0.0, 0.0, 0.0], "r²SCAN+rVV10": [0.0, 0.0, 0.0], "optB88-vdW": [0.0, 0.0, 0.0], "RPBE": [0.0, 0.0, 0.0], "range": [0.0, 0.0, 0.0], "range_without_RPBE": [0.0, 0.0, 0.0]}}}, "in_rev-vdW-DF2": {"apart": {"SiO*": "O to 1 Ru; Si to 3 Ru", "O*": "O to 3 Ru", "Si*": "Si to 3 Ru"}, "along_the_path": {"before": {"eV_against_the_top_on_the_structures_mesh": -0.25, "parting_O1–Si2_Å": 1.7, "bonded": "O to 2 Ru; Si to 3 Ru"}, "top": {"eV_against_the_top_on_the_structures_mesh": 0.0, "parting_O1–Si2_Å": 2.16, "bonded": "O to 3 Ru; Si to 3 Ru"}, "after": {"eV_against_the_top_on_the_structures_mesh": -0.67, "parting_O1–Si2_Å": 3.12, "bonded": "O to 3 Ru; Si to 3 Ru"}}, "at_the_top": {"bonds_to_the_slab_Å": {"O1–Ru(s)": [2.05, 2.09, 2.14], "Si2–Ru(s)": [2.37, 2.38, 2.92]}, "own_bonds_Å": {"O1–Si2": 2.16}, "bader_charge_e": -0.3, "bader_charges_e": {"O1": -0.97, "Si2": 0.68}, "work_function_eV": {"clean": 5.3, "with_it": 5.26}, "d_band_centre_of_the_bonded_atoms_when_clean_eV": -1.46, "largest_move_of_a_slab_atom_Å": 0.1, "wavenumbers_cm-1": "240i 142 208 298 323 433", "structure_Å": "O1 0.00 0.00 1.40; Si2 2.08 0.24 1.93; Ru(s) -1.44 -0.85 0.07; Ru(s) 1.26 -0.91 0.01; Ru(s) -0.07 1.55 0.07; Ru(s) 4.01 -0.86 0.04; Ru(s) 2.66 1.57 0.06"}}, "notes": ["No barrier was sought between the gas and its adsorbed state."], "run_times": ["a search for a fragment's poses with the learned potential PET-MAD (66 atoms): 60 s on 16 vCPUs (AMD EPYC).", "a search for a step's saddles with the learned potential PET-MAD (66 atoms): 545 s on 16 vCPUs (AMD EPYC).", "rev-vdW-DF2 search for a saddle and its ends in our DFT code, with the learned potential PET-MAD choosing the steps (66 atoms): 311 s on 16 vCPUs (AMD EPYC).", "rev-vdW-DF2 relaxation of a slab in our DFT code (64 atoms): 29 s on 16 vCPUs (AMD EPYC).", "rev-vdW-DF2 single point on a slab in our DFT code, with a search for lower electronic states, 3 runs (64 to 66 atoms): 16 to 310 s each on 16 vCPUs (AMD EPYC).", "r²SCAN+rVV10 single point on a slab in our DFT code, with a search for lower electronic states, 2 runs (64 to 66 atoms): 108 to 130 s each on 16 vCPUs (AMD EPYC).", "optB88-vdW single point on a slab in our DFT code, with a search for lower electronic states, 2 runs (64 to 66 atoms): 32 to 41 s each on 16 vCPUs (AMD EPYC).", "RPBE single point on a slab in our DFT code, with a search for lower electronic states, 2 runs (64 to 66 atoms): 24 to 25 s each on 16 vCPUs (AMD EPYC).", "searches for saddles and their ends with a learned potential, and not DFT (66 atoms): 11 s on one shared H100.", "rev-vdW-DF2 force constants of an adsorbate by finite differences in our DFT code (66 atoms): 110 s on 16 vCPUs (AMD EPYC)."]}